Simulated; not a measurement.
{"formula": "HgCdS2", "space_group": "I-42d", "property": "effective masses", "method": {"name": "r²SCAN+rVV10 without spin–orbit coupling or phonons, as the bare bands' conductivity masses, averaged over each edge's carriers at 300 K", "program": "The DFT code and BoltzTraP2 26.3.1"}, "notes": ["A carrier's mass is the harmonic mean over directions.", "The distance to the next band is the least at one k-point, among the states within 0.1 eV of the edge.", "The remaining notes are on the crystal's structure and ground state.", "Without spin–orbit coupling, a narrow gap in r²SCAN+rVV10 of a compound of Sb, Te, Hg or Tl can be too wide as well as too narrow."], "caution": "Some of these results are doubtful; see the notes after them.", "values": {"electron_mass_mₑ": 0.091, "electron_density_of_states_mass_mₑ": 0.083, "effective_density_of_conduction_states_at_300_K_per_cm3": 6e+17, "conduction_bottom_at": "Γ", "distance_to_the_next_conduction_band_eV": 2.99, "hole_mass_mₑ": 0.78, "hole_masses_by_direction_mₑ": {"in the ab plane": 0.79, "along c": 0.78}, "hole_density_of_states_mass_mₑ": 1.9, "effective_density_of_valence_states_at_300_K_per_cm3": 6.7e+19, "valence_top_at": "Γ", "distance_to_the_next_valence_band_eV": 0.0}, "structure": {"cell": {"a": 5.866, "c": 11.767}, "sites": [["Hg", "4a", 0, 0, 0], ["Cd", "4b", 0, 0, 0.5], ["S", "8d", 0.2535, 0.25, 0.125]], "relaxed_in": "r²SCAN+rVV10", "starting_structure": "a calculated one from the Alexandria database"}, "ground_state": {"method": "r²SCAN+rVV10", "program": "dft", "energy_above_hull_meV_per_atom": 26, "magnetic_order": "none"}, "notes_on_the_results": {"notes": ["Three bands meet at the valence top.", "The gap of these bands, 0.62 eV, is well under HSE06's with spin–orbit coupling, 1.24, so a light band's mass is probably too light."], "on_the_method": {"known_error": "These bands' gap is far from HSE06's, which our tests don't cover, and a light band's mass can then be off by a factor of two or more."}}, "run_times": {"this_property": ["r²SCAN+rVV10 single point with band energies (8 atoms, 147 k-points, bands at 30 k-points): 13 s on 4 vCPUs (AMD EPYC).", "r²SCAN+rVV10 single point with band energies, 5 runs (8 atoms, 147 k-points): from 12 s (bands at 257 k-points) to 23 s (bands at 320 k-points) on 16 vCPUs (AMD EPYC), summing to 77 s.", "BoltzTraP2, band interpolation and Boltzmann transport (8 atoms, 4 bands, 616 irreducible k-points): 12 s on 4 vCPUs (Intel Xeon).", "Together these used 22 vCPU-minutes."]}}